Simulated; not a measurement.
{"property": "core-level binding energies and their shifts (XPS)", "surface": "bare Ti(0001)", "species": "What this step leaves on the surface.", "step": "Dissociative adsorption, on bare Ti(0001): N₂H₄ dissociates at a bond to H", "equation": "N₂H₄ → NHNH₂* + H*", "notation": "A star marks what is bound to the surface.", "molecules": ["N₂H₄, hydrazine"], "structure_from": "r²SCAN+rVV10 in our DFT code relaxed it, after a search with a learned potential. In that functional the step's energy is -3.76 eV, where a negative one is downhill. That doesn't show that the step occurs, and the product may have lower forms.", "series": ["Core levels after a step on several surfaces: N₂H₄ dissociates at a bond to H, changing the surface", "Core levels after a step on bare Ti(0001): HY dissociates at a bond to H, changing the molecule HY"], "slab": "The slab was cut from the bulk crystal, with 4 atomic layers. The lowest 2 are held at the bulk's places. Here its cell has 64 Ti, 2 N and 4 H in all, on 1.19 nm², which makes 0.84 of the added species per nm². This slab's lowest state is magnetic in r²SCAN+rVV10, and more weakly so in RPBE, which wasn't checked against a measurement.", "definition": "A binding energy is the energy that takes one electron out of that atom's core shell, with the other electrons relaxed and the nuclei held, as in the main line of an X-ray photoelectron spectrum (XPS). It counts from the Fermi level. For a shift from a gas, the clean face's work function is added. A shift is this line less the other, so that a positive one is a higher binding energy. Its initial-state part is the change in the depth of the shell's Kohn–Sham level without a hole, and its final-state part is the rest, which is negative where the hole is better screened. Satellites, multiplets and vibrations are left out.", "method": "Plane-wave PAW DFT in VASP 6.6.1, in r²SCAN, RPBE and PBEsol, all on that one structure, with a cutoff of 450 eV, real-space projectors, Gaussian smearing of 0.15 eV, a Γ-centred 3×3 mesh, and the Coulomb kernel cut off across the vacuum. The PAW files are Ti_sv, N_GW and H. Each energy is the difference of two self-consistent total energies, with and without the hole (ΔSCF). The hole is spherical and has no spin, and the rest of the core is frozen. The runs have no spin. The electron goes to the Fermi level. Our own classical correction, for a charge and its mirror image with the calculated dipole, takes out the repulsion of the hole's periodic images. Charges are Bader's, from critic2, and count the hole's own. They're only a rough guide to a shift, since a hole makes its atom's basin swell, and the border between two atoms of one element moves easily. So a species' gain of Bader electrons overstates what the hole draws from the slab, most of all where its atom is bonded to the surface. A bond here is a distance within about 0.4 Å of the sum of two covalent radii.", "scale": "The calculation gives only differences, so each functional is made to match one measured line of each element, which no shift depends on: N 1s at 405.52 eV in NH3 gas (as given by Jana and Herbert, 2023); Ti 2p3/2 at 453.8 eV from the Fermi level in titanium (as given by the X-Ray Data Booklet).", "known_errors": "Our lab check was on faces of metals, clean and with atoms or small molecules. r²SCAN missed 19 measured shifts of the substrate's own top atoms by 0.07 eV on average, or 20% of their mean size (RPBE by 0.06 eV and PBEsol by 0.06 eV), and by 0.1 at most, and had the right sign in 15 of the 15 of 0.2 eV or more. It missed 34 binding energies by 0.20 eV on average, or 0.05% (RPBE by 0.26 eV and PBEsol by 0.27 eV), and by 0.7 at most. In a change of those from one species or surface to another it missed by 0.29 eV, or 23% of the changes' mean size. That met our own marks. It had no case like this one, with such a species on this sort of substrate, so these values' errors may be larger. On the molecules by which we chose the PAW files, r²SCAN's shifts differed on average from those of all-electron PySCF, whose whole core relaxes, by 0.04 eV for N (1%; 8 molecules; 0.02 eV in the final-state part alone) and 0.09 eV for Ti (3%; 3 molecules; 0.10 eV in the final-state part alone). In tests on Al, Cu or Ru, a line moved by 0.02 eV on average and 0.07 at most with the holes twice as far apart, at the same coverage (6 holes, in PBEsol); by 0.01 eV on average and 0.02 at most with a finer k-mesh (6 holes, in PBEsol); by 0.04 eV on average and 0.14 at most with a cutoff of 600 eV and exact projectors (6 holes, in r²SCAN). At the top of a tall species the holes' distance moved one by 0.11 eV. No thicker slab of a metal was tested. No shift of a surface species from a free molecule was checked against measurements, and such a one also has the error of the face's vacuum level. The lines are for this coverage, and include the field of the species in the other cells. In three PBEsol tests outside metals, a quarter of the coverage moved a line by 0.14 to 0.37 eV, or 14 to 27% of the species' change to the vacuum level. A line also depends on its structure: bonds 0.02 Å shorter moved one molecule's Hf 4f by 0.22 eV.", "substrate": {"about": "Its own lines are of a hole in a supercell of 96 atoms of the bulk crystal, at the slab's calculated lattice. The scales' crystals have lattices of their own, so even a pure metal's line can differ a little from the one that sets its scale.", "binding_energy_eV": {"Ti 2p3/2": {"r²SCAN": 453.73, "RPBE": 453.73, "PBEsol": 453.73}}, "clean_face's_work_function_eV": {"r²SCAN": 4.56, "RPBE": 4.31, "PBEsol": 4.49}, "work_function_with_the_species_in_r²SCAN_eV": 3.81}, "lines": [{"line": "N 1s", "atom": "N1", "which_is": "N in H3N2, bonded to H and N, and to 3 Ti of the surface", "atoms_like_it_with_itself": 1, "bond_lengths_ang": {"H": [1.02], "N": [1.46], "surface Ti": [2.15, 2.15, 2.52]}, "height_over_the_clean_face's_outermost_heavy_atom_ang": 1.5, "binding_energy_eV": {"r²SCAN": 399.21, "RPBE": 399.16, "PBEsol": 399.3}, "shifts": [{"from": "free N2H4's N bonded to 2 H and N", "eV": {"r²SCAN": -2.19, "RPBE": -2.46, "PBEsol": -2.21}, "initial-state_part_in_r²SCAN_eV": 1.85, "final-state_part_in_r²SCAN_eV": -4.04}], "in_r²SCAN": {"bader_charge_without_and_with_the_hole_e": [-1.08, -1.02], "species'_gain_of_bader_electrons_with_the_hole": 0.56, "correction_for_the_hole's_images_already_included_eV": 0.0}}, {"line": "N 1s", "atom": "N2", "which_is": "N in H3N2, bonded to 2 H and N, and to Ti of the surface", "atoms_like_it_with_itself": 1, "bond_lengths_ang": {"H": [1.02, 1.02], "N": [1.46], "surface Ti": [2.17]}, "height_over_the_clean_face's_outermost_heavy_atom_ang": 2.2, "binding_energy_eV": {"r²SCAN": 400.54, "RPBE": 400.45, "PBEsol": 400.5}, "shifts": [{"from": "free N2H4's N bonded to 2 H and N", "eV": {"r²SCAN": -0.86, "RPBE": -1.17, "PBEsol": -1.01}, "initial-state_part_in_r²SCAN_eV": 2.85, "final-state_part_in_r²SCAN_eV": -3.71}], "in_r²SCAN": {"bader_charge_without_and_with_the_hole_e": [-0.92, -1.09], "species'_gain_of_bader_electrons_with_the_hole": 0.64, "correction_for_the_hole's_images_already_included_eV": 0.0}}, {"line": "Ti 2p3/2", "atom": "Ti3", "which_is": "surface Ti bonded to H and 9 Ti, and to N of the species", "atoms_like_it_with_itself": 1, "bond_lengths_ang": {"H": [1.98], "Ti": "2.80 to 3.01", "species N": [2.15]}, "height_over_the_clean_face's_outermost_heavy_atom_ang": 0.1, "binding_energy_eV": {"r²SCAN": 453.84, "RPBE": 453.85, "PBEsol": 453.84}, "shifts": [{"from": "the substrate's own line", "eV": {"r²SCAN": 0.11, "RPBE": 0.11, "PBEsol": 0.1}, "initial-state_part_in_r²SCAN_eV": 0.22, "final-state_part_in_r²SCAN_eV": -0.11}], "in_r²SCAN": {"bader_charge_without_and_with_the_hole_e": [0.6, -0.23], "correction_for_the_hole's_images_already_included_eV": 0.0}}, {"line": "Ti 2p3/2", "atom": "Ti4", "which_is": "surface Ti bonded to H and 9 Ti", "atoms_like_it_with_itself": 2, "bond_lengths_ang": {"H": [1.98], "Ti": "2.75 to 2.97"}, "height_over_the_clean_face's_outermost_heavy_atom_ang": 0.0, "binding_energy_eV": {"r²SCAN": 453.7, "RPBE": 453.72, "PBEsol": 453.72}, "shifts": [{"from": "the substrate's own line", "eV": {"r²SCAN": -0.02, "RPBE": -0.01, "PBEsol": -0.01}, "initial-state_part_in_r²SCAN_eV": 0.12, "final-state_part_in_r²SCAN_eV": -0.14}], "in_r²SCAN": {"bader_charge_without_and_with_the_hole_e": [-0.04, -0.58], "range_of_the_like_atoms'_initial-state_shifts_from_this_one_eV": [0.0, 0.06], "correction_for_the_hole's_images_already_included_eV": 0.0}}, {"line": "Ti 2p3/2", "atom": "Ti5", "which_is": "surface Ti bonded to 9 Ti, and to 2 N of the species", "atoms_like_it_with_itself": 1, "bond_lengths_ang": {"Ti": "2.85 to 3.01", "species N": [2.17, 2.52]}, "height_over_the_clean_face's_outermost_heavy_atom_ang": 0.2, "binding_energy_eV": {"r²SCAN": 453.84, "RPBE": 453.84, "PBEsol": 453.85}, "shifts": [{"from": "the substrate's own line", "eV": {"r²SCAN": 0.12, "RPBE": 0.11, "PBEsol": 0.11}, "initial-state_part_in_r²SCAN_eV": 0.3, "final-state_part_in_r²SCAN_eV": -0.18}], "in_r²SCAN": {"bader_charge_without_and_with_the_hole_e": [0.31, -0.26], "correction_for_the_hole's_images_already_included_eV": 0.0}}, {"line": "Ti 2p3/2", "atom": "Ti6", "which_is": "surface Ti bonded to 9 Ti, and to N of the species", "atoms_like_it_with_itself": 1, "bond_lengths_ang": {"Ti": "2.78 to 2.98", "species N": [2.15]}, "height_over_the_clean_face's_outermost_heavy_atom_ang": 0.0, "binding_energy_eV": {"r²SCAN": 453.77, "RPBE": 453.78, "PBEsol": 453.77}, "shifts": [{"from": "the substrate's own line", "eV": {"r²SCAN": 0.04, "RPBE": 0.04, "PBEsol": 0.04}, "initial-state_part_in_r²SCAN_eV": 0.16, "final-state_part_in_r²SCAN_eV": -0.12}], "in_r²SCAN": {"bader_charge_without_and_with_the_hole_e": [0.29, -0.45], "correction_for_the_hole's_images_already_included_eV": 0.0}}], "agreement_of_the_functionals": {"shifts_whose_sign_they_agree_on": 4, "shifts_whose_sign_they_disagree_on": 0, "other_shifts_within_0.1_eV_of_zero_in_one_or_more": 2, "their_mean_span": "0.10 eV, or 18% of the shifts' mean size"}, "clean_face's_top_atoms'_binding_energies_in_r²SCAN_eV": ["Ti bonded to 9 Ti, 0.0 Å deep: 453.67", "Ti bonded to 12 Ti, 2.2 Å deep: 453.67"], "structure": {"about": "In Å, with z along the outward normal. The atoms with lines are numbered, and the rest of the species and the slab's nearest atoms follow.", "cell_ang": [[11.71, 0.0, 0.0], [-5.855, 10.141, 0.0], [0.0, 0.0, 20.0]], "atoms": ["N1 0.00 0.00 0.00", "N2 1.16 0.61 0.65", "Ti3 0.31 -1.53 -1.47", "Ti4 3.20 -1.54 -1.58", "Ti5 1.82 1.07 -1.37", "Ti6 -1.15 1.01 -1.50", "H -0.64 -0.33 0.72", "H 1.68 -0.08 1.19", "H 0.88 1.39 1.24", "H 1.79 -2.33 -0.44", "Ti 1.73 -0.62 -3.71", "Ti 3.21 -3.23 -3.76", "Ti 4.69 -0.70 -3.78", "Ti 0.31 1.82 -3.72", "Ti -2.61 1.86 -3.74", "Ti 0.32 -3.18 -3.74", "Ti -1.18 -0.69 -3.74", "Ti 3.18 1.85 -3.75", "Ti 3.23 3.55 -1.57", "Ti 4.67 1.02 -1.60", "Ti 1.75 -4.02 -1.49", "Ti -1.17 -4.04 -1.59", "Ti 4.69 -4.05 -1.56", "Ti 6.13 -1.51 -1.54", "Ti -4.08 1.01 -1.55", "Ti 0.29 3.57 -1.61", "Ti -2.64 3.56 -1.55", "Ti -2.68 -1.55 -1.62"]}, "run_times": ["the ground state of a slab in VASP, in PBEsol and then RPBE and then r²SCAN (70 atoms): 4,721 s on 16 vCPUs (Intel Xeon).", "a core hole of a slab in VASP, in PBEsol and then RPBE and then r²SCAN, 6 runs (70 atoms): 3,616 to 6,265 s each on 16 vCPUs (AMD EPYC, Intel Xeon)."]}